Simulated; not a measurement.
{"formula": "SnBi3Sb4", "space_group": "Amm2", "property": "Bader charges", "method": {"name": "r²SCAN+rVV10, with Bader's analysis of the density", "program": "our DFT code", "known_error": "In our tests on over 100 crystals, our DFT code's and VASP's mean charges of an element differed by 0.01 e in the median, and by about 0.3 e at most, in perchlorates, where our DFT code's match a calculation with all the electrons."}, "notes": ["Sites are numbered by element in the order of the structure's list, and are given only where an element's atoms differ by 0.05 e or more.", "A Bader charge is not an oxidation state: in a salt it's usually smaller, and in an alloy it also counts how the atoms share the space.", "Our own script averages the atoms' charges, and gives any maximum of the density on a bond between two like atoms of a non-metal or metalloid to those atoms.", "Electrons between the atoms, as in an electride, count as an atom's unless the density has a maximum there.", "The values leave out spin–orbit coupling."], "structure": {"cell": {"a": 4.374, "b": 12.459, "c": 9.392}, "sites": [["Sn", "2a", 0, 0, 0], ["Bi", "2a", 0, 0, 0.4988], ["Bi", "4e", 0.5, 0.2496, 0.2486], ["Sb", "2b", 0.5, 0, 0.2043], ["Sb", "2b", 0.5, 0, 0.7166], ["Sb", "4d", 0, 0.245, 0.9625]], "relaxed_in": "r²SCAN+rVV10", "starting_structure": "a calculated one from the Alexandria database"}, "values": {"mean_charges_e": {"Sn": 0.31, "Bi": 0.25, "Sb": -0.26}, "charges_of_unlike_sites_e": {"Sb1": -0.35, "Sb2": -0.22, "Sb3": -0.24}, "mean_basin_volumes_Å3": {"Sn": 27.7, "Bi": 31.4, "Sb": 33.5}}, "ground_state": {"method": "r²SCAN+rVV10", "program": "our DFT code", "energy_above_hull_meV_per_atom": 24, "magnetic_order": "none"}, "run_times": {"this_property": ["Our DFT code, r²SCAN+rVV10 single point with Bader charges (8 atoms, 336 k-points): 38 s on 4 vCPUs (AMD EPYC)."]}}